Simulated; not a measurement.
{"material": "amorphous Zn₀.₉Mg₀.₁O₁ on GaN", "family": "amorphous insulators on GaN and silicon carbide", "design": {"channel": "GaN", "host": "Zn", "guest": "Mg", "share": 0.1, "nitrogen": 0}, "what": "one periodic stack of amorphous Zn₀.₉Mg₀.₁O₁ and GaN(0001), with two interfaces", "formula": "Ga120Mg7Zn66H18N120O82", "method": "Quenched from the melt with the learned potential PET-MAD, and partly relaxed in r²SCAN with the channel's inner planes held. The barriers use this stack's line-up, HSE06 edges for the channel, and dielectric-dependent PBE0 edges for the vibrating glass. The channel is two mirrored halves, whose backs are capped with hydrogen and face each other across a gap.", "check_against_measurements": {"summary": "Barriers for holes were compared with 18 photoemission values from three groups, mostly of simple oxides on GaN. A change of insulator within one group's values was 0.63 eV off, against 1.03 eV for predicting no change, but among the metal oxides alone it was hardly better than predicting no change. Barriers for electrons failed the same check (1.6 eV off, no better than no change), and oxynitrides, the interface's own dipole and the other properties are unchecked.", "properties": {"barrier for holes": {"bar": "missed, with an error in a change of 0.63 eV, where 0.5 was allowed and predicting no change gives 1.03", "least_change_taken_as_resolved": "0.65 eV"}}, "failed": {"barrier for electrons": "an error in a change of 1.63 eV, against a bar of 0.50 and 1.60 for predicting no change"}}, "known_limit": "Against 12 measured cases on GaN and SiC, ten of this method's conduction edges were within about 0.8 eV, as often high as low. MgO's was about 3 eV too low, and that of an oxide of Al and Ti 1.5 eV too high. So a change in the barrier for electrons between insulators was no better than predicting none.", "caveats": ["By our own rule, a cell is partly crystallised if its cations' strongest Bragg peak is over half a perfect crystal's. Glassy ones have 0.15 to 0.4 of it, and some lie between.", "The hybrid's gaps of these glasses can miss those of real films by about 2 eV either way. Silica's is 9.9 eV against a measured 8.9 (Afanas'ev and Stesmans, 2000), and MgO's barriers on GaN are 2.3 eV for holes and 0.1 for electrons, against a measured 1.2 and 2.8 (Supardan and colleagues, 2019)."], "against_photoemission": "This very pair wasn't compared. In the check's ZnO on GaN, the barrier for holes is 0.71 eV below one group's measured value. This design may miss by another amount.", "quench_ps": 14.7, "partly_crystallised": false, "strongest_bragg_peak_of_the_cations": 0.318, "barriers_ev": {"electrons": 0.246, "holes": -0.336}, "r2scan_gap_at_one_k_point_ev": 0.601, "largest_force_left_ev_angstrom": 0.113, "structure_from_learned_potential": {"lattice_angstrom": [[9.567, 5.524, 0.0], [-9.567, 5.524, 0.0], [0.0, 0.0, 48.659]], "sites_fractional": [["Ga", 0.998, 0.4973, 0.5768], ["Ga", 0.1648, 0.8309, 0.5764], ["Ga", 0.9984, 0.9996, 0.5753], ["Ga", 0.1628, 0.3319, 0.5755], ["Ga", 0.3312, 0.6638, 0.577], ["Ga", 0.331, 0.1646, 0.5746], ["Ga", 0.4992, 0.4998, 0.5747], ["Ga", 0.6657, 0.8314, 0.5757], ["Ga", 0.497, 0.9969, 0.5757], ["Ga", 0.664, 0.3304, 0.575], ["Ga", 0.8339, 0.6657, 0.5754], ["Ga", 0.8305, 0.1648, 0.5754], ["N", 0.165, 0.6641, 0.564], ["N", 0.3307, 0.9969, 0.5631], ["N", 0.1646, 0.1663, 0.5628], ["N", 0.3309, 0.4987, 0.5633], ["N", 0.4975, 0.8299, 0.5636], ["N", 0.4982, 0.3321, 0.5627], ["N", 0.6672, 0.666, 0.5629], ["N", 0.8312, 0.9985, 0.563], ["N", 0.6633, 0.1633, 0.5629], ["N", 0.8325, 0.4979, 0.5633], ["N", 1.0, 0.8329, 0.5632], ["N", 0.9968, 0.3319, 0.5631], ["Ga", 0.1666, 0.6663, 0.5234], ["Ga", 0.3329, 0.9993, 0.5229], ["Ga", 0.1664, 0.1668, 0.5227], ["Ga", 0.3329, 0.5001, 0.523], ["Ga", 0.4995, 0.8326, 0.5232], ["Ga", 0.4999, 0.3333, 0.5226], ["Ga", 0.667, 0.6668, 0.5228], ["Ga", 0.8331, 0.9998, 0.5228], ["Ga", 0.6662, 0.1661, 0.5228], ["Ga", 0.8336, 0.4998, 0.523], ["Ga", 0.0003, 0.8334, 0.523], ["Ga", 0.9996, 0.3334, 0.5229], ["N", 0.0, 0.5, 0.5101], ["N", 0.1667, 0.8333, 0.5101], ["N", 0.0, 0.0, 0.5101], ["N", 0.1667, 0.3333, 0.5101], ["N", 0.3333, 0.6667, 0.5101], ["N", 0.3333, 0.1667, 0.5101], ["N", 0.5, 0.5, 0.5101], ["N", 0.6667, 0.8333, 0.5101], ["N", 0.5, 0.0, 0.5101], ["N", 0.6667, 0.3333, 0.5101], ["N", 0.8333, 0.6667, 0.5101], ["N", 0.8333, 0.1667, 0.5101], ["Ga", 0.0, 0.5, 0.4699], ["Ga", 0.1667, 0.8333, 0.4699], ["Ga", 0.0, 0.0, 0.4699], ["Ga", 0.1667, 0.3333, 0.4699], ["Ga", 0.3333, 0.6667, 0.4699], ["Ga", 0.3333, 0.1667, 0.4699], ["Ga", 0.5, 0.5, 0.4699], ["Ga", 0.6667, 0.8333, 0.4699], ["Ga", 0.5, 0.0, 0.4699], ["Ga", 0.6667, 0.3333, 0.4699], ["Ga", 0.8333, 0.6667, 0.4699], ["Ga", 0.8333, 0.1667, 0.4699], ["N", 0.1667, 0.6667, 0.4567], ["N", 0.3333, 1.0, 0.4567], ["N", 0.1667, 0.1667, 0.4567], ["N", 0.3333, 0.5, 0.4567], ["N", 0.5, 0.8333, 0.4567], ["N", 0.5, 0.3333, 0.4567], ["N", 0.6667, 0.6667, 0.4567], ["N", 0.8333, 1.0, 0.4567], ["N", 0.6667, 0.1667, 0.4567], ["N", 0.8333, 0.5, 0.4567], ["N", 0.0, 0.8333, 0.4567], ["N", 1.0, 0.3333, 0.4567], ["Ga", 0.1667, 0.6667, 0.4165], ["Ga", 0.3333, 1.0, 0.4165], ["Ga", 0.1667, 0.1667, 0.4165], ["Ga", 0.3333, 0.5, 0.4165], ["Ga", 0.5, 0.8333, 0.4165], ["Ga", 0.5, 0.3333, 0.4165], ["Ga", 0.6667, 0.6667, 0.4165], ["Ga", 0.8333, 1.0, 0.4165], ["Ga", 0.6667, 0.1667, 0.4165], ["Ga", 0.8333, 0.5, 0.4165], ["Ga", 0.0, 0.8333, 0.4165], ["Ga", 1.0, 0.3333, 0.4165], ["N", 0.0, 0.5, 0.4033], ["N", 0.1667, 0.8333, 0.4033], ["N", 0.0, 0.0, 0.4033], ["N", 0.1667, 0.3333, 0.4033], ["N", 0.3333, 0.6667, 0.4033], ["N", 0.3333, 0.1667, 0.4033], ["N", 0.5, 0.5, 0.4033], ["N", 0.6667, 0.8333, 0.4033], ["N", 0.5, 0.0, 0.4033], ["N", 0.6667, 0.3333, 0.4033], ["N", 0.8333, 0.6667, 0.4033], ["N", 0.8333, 0.1667, 0.4033], ["Ga", 0.0, 0.5, 0.3631], ["Ga", 0.1667, 0.8333, 0.3631], ["Ga", 0.0, 0.0, 0.3631], ["Ga", 0.1667, 0.3333, 0.3631], ["Ga", 0.3333, 0.6667, 0.3631], ["Ga", 0.3333, 0.1667, 0.3631], ["Ga", 0.5, 0.5, 0.3631], ["Ga", 0.6667, 0.8333, 0.3631], ["Ga", 0.5, 0.0, 0.3631], ["Ga", 0.6667, 0.3333, 0.3631], ["Ga", 0.8333, 0.6667, 0.3631], ["Ga", 0.8333, 0.1667, 0.3631], ["N", 0.1667, 0.6667, 0.35], ["N", 0.3333, 1.0, 0.35], ["N", 0.1667, 0.1667, 0.35], ["N", 0.3333, 0.5, 0.35], ["N", 0.5, 0.8333, 0.35], ["N", 0.5, 0.3333, 0.35], ["N", 0.6667, 0.6667, 0.35], ["N", 0.8333, 1.0, 0.35], ["N", 0.6667, 0.1667, 0.35], ["N", 0.8333, 0.5, 0.35], ["N", 0.0, 0.8333, 0.35], ["N", 1.0, 0.3333, 0.35], ["H", 0.3333, 1.0, 0.329], ["H", 0.1667, 0.1667, 0.329], ["H", 0.3333, 0.5, 0.329], ["H", 0.5, 0.8333, 0.329], ["H", 0.6667, 0.6667, 0.329], ["H", 0.6667, 0.1667, 0.329], ["H", 0.8333, 0.5, 0.329], ["H", 0.0, 0.8333, 0.329], ["H", 1.0, 0.3333, 0.329], ["Ga", 0.0002, 0.4999, 0.0005], ["Ga", 0.167, 0.8324, 0.999], ["Ga", 0.0036, 0.0005, 0.0007], ["Ga", 0.1709, 0.3341, 0.0006], ["Ga", 0.333, 0.6663, 0.9992], ["Ga", 0.3334, 0.1681, 0.9999], ["Ga", 0.504, 0.505, 0.9994], ["Ga", 0.6645, 0.8343, 0.0023], ["Ga", 0.5014, 0.9998, 0.9997], ["Ga", 0.6658, 0.3335, 0.0005], ["Ga", 0.8369, 0.6692, 0.0005], ["Ga", 0.837, 0.1671, 0.0005], ["N", 0.1661, 0.6667, 0.0128], ["N", 0.334, 0.0001, 0.0122], ["N", 0.1682, 0.1662, 0.0138], ["N", 0.3369, 0.5028, 0.013], ["N", 0.4975, 0.8337, 0.0137], ["N", 0.5, 0.3348, 0.0129], ["N", 0.6706, 0.6696, 0.0136], ["N", 0.8357, 0.0006, 0.0134], ["N", 0.6684, 0.1669, 0.0127], ["N", 0.8331, 0.5, 0.013], ["N", 0.0033, 0.834, 0.0133], ["N", 0.0017, 0.3344, 0.0133], ["Ga", 0.1669, 0.667, 0.0531], ["Ga", 0.3333, 0.9999, 0.0529], ["Ga", 0.1671, 0.1667, 0.0536], ["Ga", 0.3342, 0.5008, 0.0531], ["Ga", 0.4991, 0.8332, 0.0536], ["Ga", 0.4998, 0.3336, 0.0532], ["Ga", 0.6671, 0.6665, 0.0535], ["Ga", 0.8341, 0.0003, 0.0536], ["Ga", 0.6668, 0.1665, 0.0532], ["Ga", 0.8334, 0.5, 0.0534], ["Ga", 0.0008, 0.8334, 0.0534], ["Ga", 0.0004, 0.3336, 0.0534], ["N", 0.0, 0.5, 0.0665], ["N", 0.1667, 0.8333, 0.0665], ["N", 0.0, 0.0, 0.0665], ["N", 0.1667, 0.3333, 0.0665], ["N", 0.3333, 0.6667, 0.0665], ["N", 0.3333, 0.1667, 0.0665], ["N", 0.5, 0.5, 0.0665], ["N", 0.6667, 0.8333, 0.0665], ["N", 0.5, 0.0, 0.0665], ["N", 0.6667, 0.3333, 0.0665], ["N", 0.8333, 0.6667, 0.0665], ["N", 0.8333, 0.1667, 0.0665], ["Ga", 0.0, 0.5, 0.1067], ["Ga", 0.1667, 0.8333, 0.1067], ["Ga", 0.0, 0.0, 0.1067], ["Ga", 0.1667, 0.3333, 0.1067], ["Ga", 0.3333, 0.6667, 0.1067], ["Ga", 0.3333, 0.1667, 0.1067], ["Ga", 0.5, 0.5, 0.1067], ["Ga", 0.6667, 0.8333, 0.1067], ["Ga", 0.5, 0.0, 0.1067], ["Ga", 0.6667, 0.3333, 0.1067], ["Ga", 0.8333, 0.6667, 0.1067], ["Ga", 0.8333, 0.1667, 0.1067], ["N", 0.1667, 0.6667, 0.1199], ["N", 0.3333, 1.0, 0.1199], ["N", 0.1667, 0.1667, 0.1199], ["N", 0.3333, 0.5, 0.1199], ["N", 0.5, 0.8333, 0.1199], ["N", 0.5, 0.3333, 0.1199], ["N", 0.6667, 0.6667, 0.1199], ["N", 0.8333, 1.0, 0.1199], ["N", 0.6667, 0.1667, 0.1199], ["N", 0.8333, 0.5, 0.1199], ["N", 0.0, 0.8333, 0.1199], ["N", 1.0, 0.3333, 0.1199], ["Ga", 0.1667, 0.6667, 0.1601], ["Ga", 0.3333, 1.0, 0.1601], ["Ga", 0.1667, 0.1667, 0.1601], ["Ga", 0.3333, 0.5, 0.1601], ["Ga", 0.5, 0.8333, 0.1601], ["Ga", 0.5, 0.3333, 0.1601], ["Ga", 0.6667, 0.6667, 0.1601], ["Ga", 0.8333, 1.0, 0.1601], ["Ga", 0.6667, 0.1667, 0.1601], ["Ga", 0.8333, 0.5, 0.1601], ["Ga", 0.0, 0.8333, 0.1601], ["Ga", 1.0, 0.3333, 0.1601], ["N", 0.0, 0.5, 0.1733], ["N", 0.1667, 0.8333, 0.1733], ["N", 0.0, 0.0, 0.1733], ["N", 0.1667, 0.3333, 0.1733], ["N", 0.3333, 0.6667, 0.1733], ["N", 0.3333, 0.1667, 0.1733], ["N", 0.5, 0.5, 0.1733], ["N", 0.6667, 0.8333, 0.1733], ["N", 0.5, 0.0, 0.1733], ["N", 0.6667, 0.3333, 0.1733], ["N", 0.8333, 0.6667, 0.1733], ["N", 0.8333, 0.1667, 0.1733], ["Ga", 0.0, 0.5, 0.2135], ["Ga", 0.1667, 0.8333, 0.2135], ["Ga", 0.0, 0.0, 0.2135], ["Ga", 0.1667, 0.3333, 0.2135], ["Ga", 0.3333, 0.6667, 0.2135], ["Ga", 0.3333, 0.1667, 0.2135], ["Ga", 0.5, 0.5, 0.2135], ["Ga", 0.6667, 0.8333, 0.2135], ["Ga", 0.5, 0.0, 0.2135], ["Ga", 0.6667, 0.3333, 0.2135], ["Ga", 0.8333, 0.6667, 0.2135], ["Ga", 0.8333, 0.1667, 0.2135], ["N", 0.1667, 0.6667, 0.2267], ["N", 0.3333, 1.0, 0.2267], ["N", 0.1667, 0.1667, 0.2267], ["N", 0.3333, 0.5, 0.2267], ["N", 0.5, 0.8333, 0.2267], ["N", 0.5, 0.3333, 0.2267], ["N", 0.6667, 0.6667, 0.2267], ["N", 0.8333, 1.0, 0.2267], ["N", 0.6667, 0.1667, 0.2267], ["N", 0.8333, 0.5, 0.2267], ["N", 0.0, 0.8333, 0.2267], ["N", 1.0, 0.3333, 0.2267], ["H", 0.3333, 1.0, 0.2476], ["H", 0.1667, 0.1667, 0.2476], ["H", 0.3333, 0.5, 0.2476], ["H", 0.5, 0.8333, 0.2476], ["H", 0.6667, 0.6667, 0.2476], ["H", 0.6667, 0.1667, 0.2476], ["H", 0.8333, 0.5, 0.2476], ["H", 0.0, 0.8333, 0.2476], ["H", 1.0, 0.3333, 0.2476], ["O", 0.9156, 0.8731, 0.8325], ["Zn", 0.9198, 0.7917, 0.7964], ["Zn", 0.116, 0.1298, 0.7717], ["Zn", 0.1613, 0.4915, 0.6346], ["Mg", 0.9901, 0.3251, 0.755], ["Zn", 0.2239, 0.9382, 0.8809], ["Zn", 0.6293, 0.3173, 0.6852], ["O", 0.2766, 0.5629, 0.86], ["Mg", 0.5336, 0.0287, 0.8947], ["Zn", 0.3335, 0.0034, 0.946], ["Zn", 0.8226, 0.3238, 0.6324], ["O", 0.8499, 0.6744, 0.9618], ["O", 0.8132, 0.1059, 0.8192], ["O", 0.3329, 0.1702, 0.9613], ["O", 0.9234, 0.3277, 0.8634], ["O", 0.6635, 0.4966, 0.6668], ["O", 0.044, 0.8369, 0.9], ["O", 0.4613, 0.28, 0.8126], ["O", 0.0154, 0.4097, 0.7941], ["Zn", 0.43, 0.9359, 0.8282], ["O", 0.5346, 0.5191, 0.962], ["O", 0.3271, 0.1622, 0.613], ["Zn", 0.959, 0.9524, 0.8919], ["Zn", 0.5743, 0.4518, 0.7924], ["O", 0.1812, 0.1847, 0.7102], ["Zn", 0.1971, 0.4028, 0.7944], ["Zn", 0.4854, 0.9953, 0.6867], ["Zn", 0.8357, 0.8317, 0.6312], ["O", 0.8028, 0.8407, 0.922], ["Zn", 0.78, 0.3466, 0.8843], ["Zn", 0.3247, 0.7224, 0.8837], ["O", 0.0723, 0.5927, 0.7463], ["Zn", 0.1597, 0.174, 0.9437], ["O", 0.5725, 0.8155, 0.8303], ["O", 0.492, 0.9926, 0.6143], ["O", 0.5026, 0.8369, 0.9039], ["O", 0.1577, 0.489, 0.674], ["O", 0.6217, 0.1036, 0.7154], ["O", 0.4997, 0.5015, 0.6131], ["Zn", 0.9462, 0.043, 0.8174], ["O", 0.3706, 0.0317, 0.9078], ["Zn", 0.8105, 0.1474, 0.6949], ["O", 0.1566, 0.3299, 0.6139], ["Zn", 0.2272, 0.986, 0.7388], ["O", 0.1664, 0.8329, 0.9598], ["O", 0.8258, 0.1628, 0.6137], ["O", 0.3132, 0.6056, 0.7925], ["O", 0.6555, 0.6598, 0.8717], ["O", 0.8094, 0.1485, 0.7628], ["O", 0.1621, 0.8268, 0.6151], ["O", 0.8101, 0.5073, 0.9076], ["Zn", 0.6577, 0.8038, 0.8937], ["O", 0.9654, 0.6121, 0.8517], ["Zn", 0.5024, 0.6654, 0.6325], ["Mg", 0.5165, 0.2153, 0.8463], ["O", 0.9425, 0.9588, 0.776], ["O", 0.3193, 0.8176, 0.672], ["Zn", 0.4916, 0.8263, 0.945], ["Zn", 0.496, 0.3439, 0.9463], ["O", 0.6544, 0.8374, 0.9642], ["O", 0.6665, 0.8294, 0.6142], ["O", 0.3155, 0.1223, 0.8583], ["Zn", 0.8094, 0.9727, 0.7509], ["O", 0.3823, 0.6594, 0.7257], ["O", 0.0673, 0.8609, 0.7187], ["Zn", 0.2549, 0.7159, 0.7363], ["Zn", 0.9233, 0.3077, 0.8255], ["O", 0.0789, 0.7598, 0.7941], ["O", 0.658, 0.3251, 0.6133], ["Zn", 0.7875, 0.5453, 0.8375], ["O", 0.4866, 0.4876, 0.761], ["O", 0.3298, 0.6596, 0.616], ["O", 0.1334, 0.2166, 0.812], ["Zn", 0.732, 0.2517, 0.7425], ["Zn", 0.4959, 0.4893, 0.6833], ["O", 0.792, 0.5977, 0.7228], ["O", 0.2784, 0.8352, 0.8533], ["O", 0.132, 0.1131, 0.9066], ["Zn", 0.1487, 0.3087, 0.6861], ["O", 0.6648, 0.3313, 0.9617], ["Zn", 0.2742, 0.2047, 0.8294], ["Zn", 0.9859, 0.6449, 0.8907], ["Zn", 0.991, 0.1614, 0.6323], ["Zn", 0.6852, 0.6871, 0.9479], ["Zn", 0.8324, 0.9893, 0.9486], ["O", 0.2951, 0.1413, 0.7614], ["O", 0.7319, 0.6175, 0.8075], ["Zn", 0.3224, 0.1967, 0.8962], ["O", 0.3292, 0.6799, 0.9617], ["O", 0.1666, 0.3246, 0.9635], ["Mg", 0.4641, 0.1696, 0.7808], ["O", 0.9966, 0.0002, 0.6137], ["O", 0.9738, 0.1639, 0.67], ["Zn", 0.6705, 0.0271, 0.7903], ["Zn", 0.5307, 0.9484, 0.7414], ["Zn", 0.1085, 0.7581, 0.8325], ["O", 0.49, 0.0177, 0.7936], ["O", 0.7123, 0.1778, 0.9078], ["Zn", 0.4923, 0.1605, 0.6306], ["Zn", 0.6922, 0.9999, 0.8493], ["O", 0.0432, 0.3184, 0.9103], ["Zn", 0.3297, 0.8281, 0.6329], ["Zn", 0.666, 0.4968, 0.6287], ["O", 0.5127, 0.6677, 0.6717], ["O", 0.1624, 0.3148, 0.7579], ["Zn", 0.6357, 0.4978, 0.889], ["O", 0.5062, 0.0052, 0.9607], ["Zn", 0.0042, 0.8397, 0.9409], ["Zn", 0.9965, 0.6584, 0.6335], ["Zn", 0.3383, 0.6546, 0.6875], ["Zn", 0.1608, 0.9973, 0.6309], ["Zn", 0.689, 0.8461, 0.6855], ["Zn", 0.166, 0.6593, 0.9438], ["O", 0.6426, 0.9803, 0.6687], ["O", 0.8149, 0.9932, 0.8774], ["O", 0.5635, 0.0692, 0.8553], ["O", 0.1562, 0.9956, 0.6689], ["Zn", 0.9698, 0.6838, 0.7381], ["O", 0.8371, 0.6644, 0.6139], ["Zn", 0.6251, 0.4587, 0.739], ["Zn", 0.6784, 0.1739, 0.9465], ["O", 0.483, 0.3547, 0.9079], ["Mg", 0.9706, 0.4614, 0.6894], ["O", 0.8408, 0.8223, 0.6692], ["O", 0.826, 0.9766, 0.7118], ["Zn", 0.7115, 0.7517, 0.8366], ["O", 0.7963, 0.3209, 0.67], ["Mg", 0.3261, 0.3149, 0.7394], ["O", 0.6065, 0.8593, 0.7628], ["Zn", 0.1088, 0.6059, 0.7867], ["O", 0.3474, 0.9113, 0.729], ["Zn", 0.6642, 0.9974, 0.6311], ["O", 0.4869, 0.3504, 0.7098], ["O", 0.1492, 0.6341, 0.9047], ["O", 0.9958, 0.4974, 0.9616], ["O", 0.3234, 0.3464, 0.6651], ["Mg", 0.4638, 0.6544, 0.762], ["O", 0.8404, 0.1625, 0.9615], ["O", 0.9957, 0.4921, 0.6156], ["Zn", 0.1521, 0.8304, 0.6853], ["Zn", 0.3162, 0.1782, 0.6848], ["O", 0.9092, 0.3259, 0.7192], ["O", 0.9949, 0.6445, 0.6724], ["Zn", 0.0035, 0.0041, 0.6948], ["Zn", 0.8254, 0.6555, 0.6853], ["O", 0.4665, 0.1495, 0.6688], ["Zn", 0.8862, 0.1756, 0.893], ["Zn", 0.3882, 0.655, 0.8297], ["Zn", 0.3284, 0.3311, 0.6275], ["O", 0.0049, 0.997, 0.9623], ["Zn", 0.1114, 0.4533, 0.8817], ["Zn", 0.0188, 0.3429, 0.9472], ["O", 0.6327, 0.3222, 0.7633], ["Zn", 0.8293, 0.4994, 0.9463], ["O", 0.6675, 0.3869, 0.8587]]}, "structure_after_r2scan": {"lattice_angstrom": [[9.567, 5.524, 0.0], [-9.567, 5.524, 0.0], [0.0, 0.0, 48.659]], "sites_fractional": [["Ga", 0.0, 0.4976, 0.5776], ["Ga", 0.1666, 0.8311, 0.5771], ["Ga", 0.0002, 0.9998, 0.5757], ["Ga", 0.1647, 0.3324, 0.5761], ["Ga", 0.3333, 0.664, 0.5779], ["Ga", 0.3327, 0.1651, 0.5752], ["Ga", 0.5009, 0.5004, 0.5754], ["Ga", 0.667, 0.8309, 0.5762], ["Ga", 0.4985, 0.9968, 0.5762], ["Ga", 0.666, 0.3304, 0.5755], ["Ga", 0.8361, 0.6658, 0.5758], ["Ga", 0.8324, 0.1654, 0.5759], ["N", 0.167, 0.6644, 0.5643], ["N", 0.3322, 0.9973, 0.5633], ["N", 0.1663, 0.1669, 0.563], ["N", 0.3327, 0.4993, 0.5635], ["N", 0.4989, 0.8298, 0.5638], ["N", 0.5, 0.3327, 0.5629], ["N", 0.6691, 0.666, 0.563], ["N", 0.8326, 0.9986, 0.5632], ["N", 0.6648, 0.1633, 0.5631], ["N", 0.8346, 0.4979, 0.5635], ["N", 0.002, 0.8333, 0.5633], ["N", 0.9987, 0.3325, 0.5633], ["Ga", 0.1668, 0.6663, 0.5238], ["Ga", 0.333, 0.9993, 0.5232], ["Ga", 0.1666, 0.167, 0.523], ["Ga", 0.3331, 0.5003, 0.5233], ["Ga", 0.4996, 0.8326, 0.5235], ["Ga", 0.5001, 0.3334, 0.523], ["Ga", 0.6673, 0.6669, 0.5231], ["Ga", 0.8332, 0.9999, 0.5232], ["Ga", 0.6664, 0.166, 0.5231], ["Ga", 0.834, 0.4998, 0.5233], ["Ga", 0.0006, 0.8334, 0.5232], ["Ga", 0.9999, 0.3336, 0.5233], ["N", 0.0, 0.5, 0.5101], ["N", 0.1667, 0.8333, 0.5101], ["N", 0.0, 0.0, 0.5101], ["N", 0.1667, 0.3333, 0.5101], ["N", 0.3333, 0.6667, 0.5101], ["N", 0.3333, 0.1667, 0.5101], ["N", 0.5, 0.5, 0.5101], ["N", 0.6667, 0.8333, 0.5101], ["N", 0.5, 0.0, 0.5101], ["N", 0.6667, 0.3333, 0.5101], ["N", 0.8333, 0.6667, 0.5101], ["N", 0.8333, 0.1667, 0.5101], ["Ga", 0.0, 0.5, 0.4699], ["Ga", 0.1667, 0.8333, 0.4699], ["Ga", 0.0, 0.0, 0.4699], ["Ga", 0.1667, 0.3333, 0.4699], ["Ga", 0.3333, 0.6667, 0.4699], ["Ga", 0.3333, 0.1667, 0.4699], ["Ga", 0.5, 0.5, 0.4699], ["Ga", 0.6667, 0.8333, 0.4699], ["Ga", 0.5, 0.0, 0.4699], ["Ga", 0.6667, 0.3333, 0.4699], ["Ga", 0.8333, 0.6667, 0.4699], ["Ga", 0.8333, 0.1667, 0.4699], ["N", 0.1667, 0.6667, 0.4567], ["N", 0.3333, 1.0, 0.4567], ["N", 0.1667, 0.1667, 0.4567], ["N", 0.3333, 0.5, 0.4567], ["N", 0.5, 0.8333, 0.4567], ["N", 0.5, 0.3333, 0.4567], ["N", 0.6667, 0.6667, 0.4567], ["N", 0.8333, 1.0, 0.4567], ["N", 0.6667, 0.1667, 0.4567], ["N", 0.8333, 0.5, 0.4567], ["N", 0.0, 0.8333, 0.4567], ["N", 1.0, 0.3333, 0.4567], ["Ga", 0.1667, 0.6667, 0.4165], ["Ga", 0.3333, 1.0, 0.4165], ["Ga", 0.1667, 0.1667, 0.4165], ["Ga", 0.3333, 0.5, 0.4165], ["Ga", 0.5, 0.8333, 0.4165], ["Ga", 0.5, 0.3333, 0.4165], ["Ga", 0.6667, 0.6667, 0.4165], ["Ga", 0.8333, 1.0, 0.4165], ["Ga", 0.6667, 0.1667, 0.4165], ["Ga", 0.8333, 0.5, 0.4165], ["Ga", 0.0, 0.8333, 0.4165], ["Ga", 1.0, 0.3333, 0.4165], ["N", 0.0, 0.5, 0.4033], ["N", 0.1667, 0.8333, 0.4033], ["N", 0.0, 0.0, 0.4033], ["N", 0.1667, 0.3333, 0.4033], ["N", 0.3333, 0.6667, 0.4033], ["N", 0.3333, 0.1667, 0.4033], ["N", 0.5, 0.5, 0.4033], ["N", 0.6667, 0.8333, 0.4033], ["N", 0.5, 0.0, 0.4033], ["N", 0.6667, 0.3333, 0.4033], ["N", 0.8333, 0.6667, 0.4033], ["N", 0.8333, 0.1667, 0.4033], ["Ga", 0.0, 0.5, 0.3631], ["Ga", 0.1667, 0.8333, 0.3631], ["Ga", 0.0, 0.0, 0.3631], ["Ga", 0.1667, 0.3333, 0.3631], ["Ga", 0.3333, 0.6667, 0.3631], ["Ga", 0.3333, 0.1667, 0.3631], ["Ga", 0.5, 0.5, 0.3631], ["Ga", 0.6667, 0.8333, 0.3631], ["Ga", 0.5, 0.0, 0.3631], ["Ga", 0.6667, 0.3333, 0.3631], ["Ga", 0.8333, 0.6667, 0.3631], ["Ga", 0.8333, 0.1667, 0.3631], ["N", 0.1667, 0.6667, 0.35], ["N", 0.3333, 1.0, 0.35], ["N", 0.1667, 0.1667, 0.35], ["N", 0.3333, 0.5, 0.35], ["N", 0.5, 0.8333, 0.35], ["N", 0.5, 0.3333, 0.35], ["N", 0.6667, 0.6667, 0.35], ["N", 0.8333, 1.0, 0.35], ["N", 0.6667, 0.1667, 0.35], ["N", 0.8333, 0.5, 0.35], ["N", 0.0, 0.8333, 0.35], ["N", 1.0, 0.3333, 0.35], ["H", 0.3333, 1.0, 0.329], ["H", 0.1667, 0.1667, 0.329], ["H", 0.3333, 0.5, 0.329], ["H", 0.5, 0.8333, 0.329], ["H", 0.6667, 0.6667, 0.329], ["H", 0.6667, 0.1667, 0.329], ["H", 0.8333, 0.5, 0.329], ["H", 0.0, 0.8333, 0.329], ["H", 1.0, 0.3333, 0.329], ["Ga", 0.9983, 0.5008, 0.0006], ["Ga", 0.165, 0.8335, 0.9986], ["Ga", 0.0027, 0.0015, 0.9998], ["Ga", 0.1699, 0.3341, 0.0007], ["Ga", 0.3313, 0.6672, 0.9994], ["Ga", 0.3317, 0.169, 0.9996], ["Ga", 0.5031, 0.5056, 0.9996], ["Ga", 0.6635, 0.8349, 0.0021], ["Ga", 0.4997, 0.0007, 0.9999], ["Ga", 0.6649, 0.3348, 0.0004], ["Ga", 0.8362, 0.6705, 0.0002], ["Ga", 0.8354, 0.1665, 0.0005], ["N", 0.1645, 0.6678, 0.0129], ["N", 0.3324, 0.0008, 0.0123], ["N", 0.1667, 0.1662, 0.0139], ["N", 0.3358, 0.5036, 0.0131], ["N", 0.4966, 0.8344, 0.0138], ["N", 0.4988, 0.3351, 0.0131], ["N", 0.67, 0.6705, 0.0137], ["N", 0.8351, 0.0008, 0.0134], ["N", 0.6676, 0.1679, 0.0128], ["N", 0.8319, 0.5012, 0.0132], ["N", 0.0022, 0.8356, 0.0132], ["N", 0.0005, 0.335, 0.0133], ["Ga", 0.1667, 0.6673, 0.053], ["Ga", 0.3329, 0.9999, 0.0527], ["Ga", 0.1667, 0.1664, 0.0534], ["Ga", 0.334, 0.5009, 0.053], ["Ga", 0.499, 0.8334, 0.0535], ["Ga", 0.4995, 0.3335, 0.0531], ["Ga", 0.6672, 0.6668, 0.0534], ["Ga", 0.8342, 0.0003, 0.0534], ["Ga", 0.6667, 0.1667, 0.0531], ["Ga", 0.8332, 0.5003, 0.0533], ["Ga", 0.0006, 0.8338, 0.0531], ["Ga", 0.0002, 0.3337, 0.0532], ["N", 0.0, 0.5, 0.0665], ["N", 0.1667, 0.8333, 0.0665], ["N", 0.0, 0.0, 0.0665], ["N", 0.1667, 0.3333, 0.0665], ["N", 0.3333, 0.6667, 0.0665], ["N", 0.3333, 0.1667, 0.0665], ["N", 0.5, 0.5, 0.0665], ["N", 0.6667, 0.8333, 0.0665], ["N", 0.5, 0.0, 0.0665], ["N", 0.6667, 0.3333, 0.0665], ["N", 0.8333, 0.6667, 0.0665], ["N", 0.8333, 0.1667, 0.0665], ["Ga", 0.0, 0.5, 0.1067], ["Ga", 0.1667, 0.8333, 0.1067], ["Ga", 0.0, 0.0, 0.1067], ["Ga", 0.1667, 0.3333, 0.1067], ["Ga", 0.3333, 0.6667, 0.1067], ["Ga", 0.3333, 0.1667, 0.1067], ["Ga", 0.5, 0.5, 0.1067], ["Ga", 0.6667, 0.8333, 0.1067], ["Ga", 0.5, 0.0, 0.1067], ["Ga", 0.6667, 0.3333, 0.1067], ["Ga", 0.8333, 0.6667, 0.1067], ["Ga", 0.8333, 0.1667, 0.1067], ["N", 0.1667, 0.6667, 0.1199], ["N", 0.3333, 1.0, 0.1199], ["N", 0.1667, 0.1667, 0.1199], ["N", 0.3333, 0.5, 0.1199], ["N", 0.5, 0.8333, 0.1199], ["N", 0.5, 0.3333, 0.1199], ["N", 0.6667, 0.6667, 0.1199], ["N", 0.8333, 1.0, 0.1199], ["N", 0.6667, 0.1667, 0.1199], ["N", 0.8333, 0.5, 0.1199], ["N", 0.0, 0.8333, 0.1199], ["N", 1.0, 0.3333, 0.1199], ["Ga", 0.1667, 0.6667, 0.1601], ["Ga", 0.3333, 1.0, 0.1601], ["Ga", 0.1667, 0.1667, 0.1601], ["Ga", 0.3333, 0.5, 0.1601], ["Ga", 0.5, 0.8333, 0.1601], ["Ga", 0.5, 0.3333, 0.1601], ["Ga", 0.6667, 0.6667, 0.1601], ["Ga", 0.8333, 1.0, 0.1601], ["Ga", 0.6667, 0.1667, 0.1601], ["Ga", 0.8333, 0.5, 0.1601], ["Ga", 0.0, 0.8333, 0.1601], ["Ga", 1.0, 0.3333, 0.1601], ["N", 0.0, 0.5, 0.1733], ["N", 0.1667, 0.8333, 0.1733], ["N", 0.0, 0.0, 0.1733], ["N", 0.1667, 0.3333, 0.1733], ["N", 0.3333, 0.6667, 0.1733], ["N", 0.3333, 0.1667, 0.1733], ["N", 0.5, 0.5, 0.1733], ["N", 0.6667, 0.8333, 0.1733], ["N", 0.5, 0.0, 0.1733], ["N", 0.6667, 0.3333, 0.1733], ["N", 0.8333, 0.6667, 0.1733], ["N", 0.8333, 0.1667, 0.1733], ["Ga", 0.0, 0.5, 0.2135], ["Ga", 0.1667, 0.8333, 0.2135], ["Ga", 0.0, 0.0, 0.2135], ["Ga", 0.1667, 0.3333, 0.2135], ["Ga", 0.3333, 0.6667, 0.2135], ["Ga", 0.3333, 0.1667, 0.2135], ["Ga", 0.5, 0.5, 0.2135], ["Ga", 0.6667, 0.8333, 0.2135], ["Ga", 0.5, 0.0, 0.2135], ["Ga", 0.6667, 0.3333, 0.2135], ["Ga", 0.8333, 0.6667, 0.2135], ["Ga", 0.8333, 0.1667, 0.2135], ["N", 0.1667, 0.6667, 0.2267], ["N", 0.3333, 1.0, 0.2267], ["N", 0.1667, 0.1667, 0.2267], ["N", 0.3333, 0.5, 0.2267], ["N", 0.5, 0.8333, 0.2267], ["N", 0.5, 0.3333, 0.2267], ["N", 0.6667, 0.6667, 0.2267], ["N", 0.8333, 1.0, 0.2267], ["N", 0.6667, 0.1667, 0.2267], ["N", 0.8333, 0.5, 0.2267], ["N", 0.0, 0.8333, 0.2267], ["N", 1.0, 0.3333, 0.2267], ["H", 0.3333, 1.0, 0.2476], ["H", 0.1667, 0.1667, 0.2476], ["H", 0.3333, 0.5, 0.2476], ["H", 0.5, 0.8333, 0.2476], ["H", 0.6667, 0.6667, 0.2476], ["H", 0.6667, 0.1667, 0.2476], ["H", 0.8333, 0.5, 0.2476], ["H", 0.0, 0.8333, 0.2476], ["H", 1.0, 0.3333, 0.2476], ["O", 0.9208, 0.8904, 0.8374], ["Zn", 0.9191, 0.8008, 0.8001], ["Zn", 0.1302, 0.1351, 0.773], ["Zn", 0.1667, 0.493, 0.6358], ["Mg", 0.0057, 0.3194, 0.7552], ["Zn", 0.2265, 0.9399, 0.88], ["Zn", 0.6374, 0.3189, 0.6854], ["O", 0.2833, 0.5586, 0.8646], ["Mg", 0.5343, 0.0331, 0.8955], ["Zn", 0.3285, 0.0056, 0.9459], ["Zn", 0.8266, 0.3253, 0.6336], ["O", 0.8485, 0.6757, 0.962], ["O", 0.8224, 0.1211, 0.8199], ["O", 0.3299, 0.1724, 0.9614], ["O", 0.9292, 0.3322, 0.8654], ["O", 0.6705, 0.4969, 0.6663], ["O", 0.042, 0.8354, 0.898], ["O", 0.4683, 0.2952, 0.8125], ["O", 0.0391, 0.4196, 0.7949], ["Zn", 0.4505, 0.9262, 0.8301], ["O", 0.5324, 0.5182, 0.9626], ["O", 0.331, 0.1639, 0.6133], ["Zn", 0.9656, 0.954, 0.8858], ["Zn", 0.5355, 0.4809, 0.7974], ["O", 0.1925, 0.1899, 0.711], ["Zn", 0.2211, 0.4116, 0.7957], ["Zn", 0.5009, 0.9967, 0.686], ["Zn", 0.8394, 0.8321, 0.6312], ["O", 0.797, 0.8314, 0.9216], ["Zn", 0.7764, 0.3487, 0.8838], ["Zn", 0.3222, 0.7253, 0.8846], ["O", 0.056, 0.5938, 0.7448], ["Zn", 0.1519, 0.1804, 0.9409], ["O", 0.5736, 0.8321, 0.8348], ["O", 0.4953, 0.9925, 0.6146], ["O", 0.5007, 0.8412, 0.9049], ["O", 0.1682, 0.4924, 0.6752], ["O", 0.6315, 0.0866, 0.7157], ["O", 0.5034, 0.5037, 0.6136], ["Zn", 0.9511, 0.0534, 0.8173], ["O", 0.3695, 0.0333, 0.9081], ["Zn", 0.823, 0.1407, 0.6951], ["O", 0.1607, 0.3317, 0.6144], ["Zn", 0.2474, 0.994, 0.7398], ["O", 0.161, 0.8352, 0.9598], ["O", 0.8302, 0.165, 0.6141], ["O", 0.4051, 0.5632, 0.8025], ["O", 0.6178, 0.6522, 0.8696], ["O", 0.8274, 0.1498, 0.7633], ["O", 0.1664, 0.8276, 0.6157], ["O", 0.8046, 0.5123, 0.9067], ["Zn", 0.6548, 0.8073, 0.8937], ["O", 0.9613, 0.6069, 0.8498], ["Zn", 0.5072, 0.6662, 0.6343], ["Mg", 0.5207, 0.2135, 0.8441], ["O", 0.9529, 0.9658, 0.7784], ["O", 0.3302, 0.8191, 0.673], ["Zn", 0.4884, 0.8278, 0.9451], ["Zn", 0.4926, 0.3436, 0.9459], ["O", 0.6515, 0.8374, 0.9643], ["O", 0.6689, 0.8277, 0.6145], ["O", 0.3214, 0.1226, 0.8578], ["Zn", 0.8183, 0.9715, 0.752], ["O", 0.3847, 0.663, 0.7291], ["O", 0.0839, 0.8774, 0.7188], ["Zn", 0.2448, 0.706, 0.7379], ["Zn", 0.9429, 0.3202, 0.8273], ["O", 0.0638, 0.7526, 0.7957], ["O", 0.6622, 0.3251, 0.6136], ["Zn", 0.7818, 0.5439, 0.8358], ["O", 0.5023, 0.4877, 0.7579], ["O", 0.3348, 0.6606, 0.6168], ["O", 0.138, 0.2203, 0.8133], ["Zn", 0.7466, 0.2428, 0.7405], ["Zn", 0.5062, 0.4884, 0.6843], ["O", 0.7895, 0.6125, 0.7227], ["O", 0.2844, 0.834, 0.854], ["O", 0.1322, 0.108, 0.9051], ["Zn", 0.157, 0.3109, 0.6869], ["O", 0.6639, 0.3339, 0.962], ["Zn", 0.2811, 0.207, 0.8291], ["Zn", 0.983, 0.6422, 0.889], ["Zn", 0.9947, 0.1619, 0.6327], ["Zn", 0.6806, 0.6839, 0.9474], ["Zn", 0.8281, 0.9856, 0.9472], ["O", 0.3091, 0.1476, 0.7625], ["O", 0.7262, 0.634, 0.8095], ["Zn", 0.3253, 0.1984, 0.8951], ["O", 0.3247, 0.6829, 0.9622], ["O", 0.1632, 0.3241, 0.9639], ["Mg", 0.4869, 0.1906, 0.7811], ["O", 0.0004, 0.0011, 0.6138], ["O", 0.9842, 0.1643, 0.6703], ["Zn", 0.6805, 0.047, 0.7899], ["Zn", 0.5307, 0.9288, 0.7406], ["Zn", 0.1205, 0.7488, 0.8328], ["O", 0.5061, 0.0393, 0.7977], ["O", 0.7136, 0.1842, 0.9087], ["Zn", 0.495, 0.1608, 0.6308], ["Zn", 0.7086, 0.0226, 0.8507], ["O", 0.047, 0.3088, 0.9127], ["Zn", 0.3336, 0.8287, 0.634], ["Zn", 0.6696, 0.4975, 0.6284], ["O", 0.52, 0.6674, 0.6737], ["O", 0.1816, 0.3226, 0.7593], ["Zn", 0.6273, 0.4997, 0.8871], ["O", 0.5027, 0.0071, 0.9612], ["Zn", 0.9972, 0.8423, 0.9385], ["Zn", 0.0009, 0.6593, 0.6345], ["Zn", 0.3481, 0.657, 0.6898], ["Zn", 0.1637, 0.9986, 0.6314], ["Zn", 0.7016, 0.8451, 0.686], ["Zn", 0.1616, 0.6635, 0.9438], ["O", 0.6564, 0.9787, 0.6684], ["O", 0.8136, 0.9958, 0.8797], ["O", 0.5712, 0.0782, 0.8571], ["O", 0.1695, 0.9997, 0.6692], ["Zn", 0.9693, 0.7032, 0.7365], ["O", 0.8421, 0.6648, 0.6141], ["Zn", 0.6417, 0.4546, 0.7405], ["Zn", 0.6757, 0.175, 0.947], ["O", 0.4785, 0.3612, 0.908], ["Mg", 0.9819, 0.4631, 0.6907], ["O", 0.8521, 0.8233, 0.6689], ["O", 0.8371, 0.9712, 0.7129], ["Zn", 0.7173, 0.7692, 0.8378], ["O", 0.8062, 0.3259, 0.6712], ["Mg", 0.3396, 0.3176, 0.7394], ["O", 0.6173, 0.8618, 0.765], ["Zn", 0.037, 0.5803, 0.7848], ["O", 0.349, 0.9018, 0.7312], ["Zn", 0.6685, 0.9978, 0.6309], ["O", 0.4989, 0.3452, 0.7095], ["O", 0.1429, 0.6306, 0.9051], ["O", 0.9911, 0.4986, 0.9619], ["O", 0.3325, 0.3488, 0.6656], ["Mg", 0.4869, 0.6555, 0.7631], ["O", 0.8363, 0.1595, 0.9618], ["O", 0.0005, 0.4935, 0.6163], ["Zn", 0.1647, 0.835, 0.6859], ["Zn", 0.3274, 0.1812, 0.6852], ["O", 0.9291, 0.3195, 0.7188], ["O", 0.0058, 0.6469, 0.6735], ["Zn", 0.0176, 0.0054, 0.6962], ["Zn", 0.8314, 0.6537, 0.6846], ["O", 0.4774, 0.1482, 0.669], ["Zn", 0.8846, 0.1786, 0.8947], ["Zn", 0.4332, 0.6334, 0.8403], ["Zn", 0.3324, 0.3328, 0.6281], ["O", 0.0023, 0.9994, 0.9615], ["Zn", 0.1175, 0.4489, 0.8849], ["Zn", 0.0138, 0.3446, 0.9483], ["O", 0.6585, 0.3181, 0.7615], ["Zn", 0.8255, 0.5019, 0.9452], ["O", 0.6648, 0.3893, 0.8584]]}, "definitions": "The barrier for holes is the channel's valence edge less the insulator's, and that for electrons is the insulator's conduction edge less the channel's. By our own rule, the glass's valence edge passes over one filled level for every 20 anions, which in oxides usually puts it 0.2 to 0.7 eV under the highest, and with nitrogen can put it further. Its conduction edge passes over up to as many empty levels that are spread over fewer than ten atoms.", "run_times": ["r²SCAN and HSE06 on the channel's crystal (4 atoms): 11 s on 16 vCPUs (Intel Xeon).", "melt, quench and vibrations of the glass with PET-MAD, 6 runs (140 atoms): 2,231 to 3,985 s each on 4 vCPUs (AMD EPYC).", "r²SCAN relaxation of the glass in the DFT code, 6 runs (140 atoms): 378 to 1,699 s each on 16 vCPUs (Intel Xeon).", "levels of the glass in the DFT code, once with HSE06 and twice with dielectric-dependent PBE0, 6 runs (140 atoms): 658 to 1,449 s each on 16 vCPUs (Intel Xeon).", "melt and quench of the insulator on the channel with PET-MAD, 10 runs (323 atoms): 1,175 to 2,957 s each on 16 vCPUs (AMD EPYC, Intel Xeon).", "r²SCAN relaxation of the stack in the DFT code, 10 runs (413 atoms): 501 to 1,701 s each on 16 vCPUs (Intel Xeon)."]}